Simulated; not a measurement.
{"formula": "BeTe", "space_group": "F-43m", "property": "self-trapping of a carrier as a small polaron", "of": {"carrier": "electron"}, "method": {"name": "r²SCAN supercell at one k-point, searched from several distortions in PBEsol, with the carrier's self-interaction avoided by taking its energy from an orbital of the distorted, neutral cell and its forces from a run with a twentieth of it", "program": "VASP 6.6.1, with our DFT code for the permittivities", "known_error": "In 34 cases in oxides and halides, of which only three were free holes, it agreed with measurement on whether a carrier traps itself."}, "notes": ["A starting distortion around a single atom was calculated for Be, and for no other element.", "The values leave out spin–orbit coupling.", "The remaining notes are on the crystal's structure and ground state.", "The gap in r²SCAN is typically 20 to 30% too narrow, by our tests.", "With spin–orbit coupling a gap in r²SCAN is usually too narrow, so it needn't be nearer the real one than the gap without."], "structure": {"cell": {"a": 5.658}, "sites": [["Be", "4a", 0, 0, 0], ["Te", "4c", 0.25, 0.25, 0.25]], "relaxed_in": "r²SCAN", "starting_structure": "a calculated one from the Materials Project"}, "values": {"trapping_energy_eV": 0.0}, "ground_state": {"method": "r²SCAN", "program": "our DFT code", "energy_above_hull_meV_per_atom": 0, "magnetic_order": "none"}, "notes_on_the_results": {"notes": ["The supercell has 54 atoms, and its images lie 12.0 Å apart. In that cell, at one mean-value k-point, away from Γ, VASP relaxed two starting distortions with PBEsol, in which none bound the electron, and then the likeliest of them with r²SCAN. In r²SCAN, at that k-point, the undistorted cell's lowest empty orbital is 50% on Te and 50% on Be, counting only what lies within spheres about the atoms, which would miss much of it if it is s-like.", "No self-trapped electron was found. From the likeliest starting structure it spread too far to count as localised in both functionals, even when the forces that it exerts on the atoms were artificially increased. So the trapping energy is given as 0. A large polaron, wider than the cell, isn't ruled out."]}, "run_times": {"this_property": ["Our DFT code, r²SCAN single point (2 atoms, 6×6×6 k-mesh): 3 s on 4 vCPUs (Intel Xeon).", "Our DFT code, r²SCAN DFPT Γ-point phonons, permittivity and Born charges with their ground state (2 atoms, 6×6×6 k-mesh, 6×6×6 k-mesh for the density and further k-points of its own for the field's response): 9 s on 4 vCPUs (Intel Xeon)."]}}